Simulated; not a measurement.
{"formula": "ZrC", "space_group": "Fm-3m", "property": "the elastic constants, and the bulk, shear and Young's moduli", "method": {"name": "small strains, starting from the crystal as relaxed in r²SCAN+D3", "program": "our DFT code", "run_in": "r²SCAN+D3", "as_run": ["Our DFT code strained the relaxed crystal, in r²SCAN+D3."], "in_general": "The cell is strained slightly along each independent direction, its atoms are relaxed, and the elastic constants are read from the stresses, in the ground state's own method and magnetic order. The moduli are Hill's means for a dense polycrystal at 0 K. They say how a perfect crystal gives at first, and nothing of when it yields or breaks. Our DFT code, VASP or ABINIT gives the forces and stresses, and our own scripts fit the constants to them. Outside our DFT code they also relax the atoms, and they correct VASP's stress for its cutoff."}, "notes": ["Our DFT code strained the relaxed crystal, in r²SCAN+D3."], "values": {"bulk_modulus_in_GPa": 235, "shear_modulus_in_GPa": 176, "Young's_modulus_in_GPa": 422}, "structure": {"cell": {"a": 4.695}, "sites": [["Zr", "4a", 0, 0, 0], ["C", "4b", 0.5, 0.5, 0.5]], "relaxed_in": "r²SCAN+D3", "starting_structure": "a measured one from the Crystallography Open Database"}, "notes_on_the_results": {"notes": ["Elastic constants in GPa (atoms relaxed under strains of about 2%): C₁₁ = 489, C₁₂ = 108, C₄₄ = 167.", "A polycrystal, by Hill's mean: bulk modulus 235 GPa, shear modulus 176 GPa, Young's modulus 422 GPa, Poisson's ratio 0.20."]}, "run_times": {"this_calculation": ["Our DFT code, r²SCAN+D3 relaxation in a fixed cell for the elastic constants, 2 runs (2 atoms, 25×25×25 k-mesh, 1 step): 22 to 25 s each on 16 vCPUs (Intel Xeon)."]}}